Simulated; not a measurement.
{"formula": "Lu", "space_group": "P6_3/mmc", "property": "the elastic constants, and the bulk, shear and Young's moduli", "method": {"name": "small strains, starting from the crystal as relaxed in r²SCAN+D4", "program": "our DFT code", "run_in": "r²SCAN+D4", "as_run": ["Our DFT code strained the relaxed crystal, in r²SCAN+D4."], "in_general": "The cell is strained slightly along each independent direction, its atoms are relaxed, and the elastic constants are read from the stresses, in the ground state's own method and magnetic order. The moduli are Hill's means for a dense polycrystal at 0 K. They say how a perfect crystal gives at first, and nothing of when it yields or breaks. Our DFT code, VASP or ABINIT gives the forces and stresses, and our own scripts fit the constants to them. Outside our DFT code they also relax the atoms, and they correct VASP's stress for its cutoff."}, "notes": ["Our DFT code strained the relaxed crystal, in r²SCAN+D4."], "values": {"bulk_modulus_in_GPa": 49, "shear_modulus_in_GPa": 37, "Young's_modulus_in_GPa": 88}, "structure": {"cell": {"a": 3.468, "c": 5.591}, "sites": [["Lu", "2c", "1/3", "2/3", 0.25]], "relaxed_in": "r²SCAN+D4", "starting_structure": "a measured one from the Crystallography Open Database"}, "notes_on_the_results": {"notes": ["Elastic constants in GPa (atoms relaxed under strains of about 2%, x along a and y in the plane of a and b): C₁₁ = 101, C₁₂ = 33.9, C₁₃ = 17.1, C₃₃ = 103, C₄₄ = 36.6.", "A polycrystal, by Hill's mean: bulk modulus 48.8 GPa, shear modulus 36.8 GPa, Young's modulus 88.2 GPa, Poisson's ratio 0.20.", "A scan of these strained cells with the program dftd4 found no sharp step in D4."]}, "run_times": {"this_calculation": ["Our DFT code, r²SCAN+D4 relaxation in a fixed cell for the elastic constants, 5 runs (2 atoms, 8,640 k-points, spin-polarised): from 31 s (1 step) to 8.0 min (4 steps) on 16 vCPUs, summing to 14 min.", "dftd4, D4 dispersion coefficients under strain (2 atoms): 1 s on 4 vCPUs (Intel Xeon).", "Together these used 3.8 vCPU-hours."]}}